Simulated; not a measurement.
{"formula": "PaHTe", "space_group": "P-6m2", "property": "magnetic ground state among collinear orders", "method": {"name": "r²SCAN", "program": "dft", "known_error": "On compounds of Ce, Yb and the actinides in our tests, it told rightly whether a magnet has a net moment or is an antiferromagnet in 29 of 41, and gave moments to 30 of 43 that have no magnetic order. Its competing phases and elements may have used any of our builds. Put on one zero, their energies agreed within 0.13 meV per atom in nine of ten, but about one magnetic run in fifty ended in another state."}, "notes": ["The moments are spins alone, and a site's is that within a sphere whose radius is about 0.4 of its atom's shortest bond.", "The values with spin–orbit coupling rest on a further run, with no atom moved and the spins started along c. All the others leave it out.", "Few compounds of Pa have been made, so a missing competing phase is likelier than usual.", "A partly filled 5f shell has several states in r²SCAN, and a calculation can end in one that is up to 0.1 eV per atom above the lowest, with another gap and another ranking of the magnetic orders. In our tests, r²SCAN's volumes for metals with moments on uranium, plutonium or americium ran from 6% too small to 15% too large.", "The fillings of the 5f orbitals in these states weren't compared, so some of the difference between them may not be a coupling of the spins.", "DFT can miss strong correlation in the 5f bands of protactinium, so the real states at the Fermi level may be quite different.", "r²SCAN can give a metal moments that are too large, or that the real one lacks, and can choose the wrong order."], "caution": "Some of these results are doubtful; see the notes after them.", "values": {"magnetic_order": "antiferromagnetic", "kind_of_order_is_decided_in_this_method": true, "net_moment_μB_per_formula_unit": 0.0, "site_moments_μB": {"Pa": [1.08, -1.08]}, "with_spin_orbit": {"sizes_of_spin_moments_μB": {"Pa": 0.98}}, "without_it_on_the_same_k_points": {"sizes_of_spin_moments_μB": {"Pa": 1.08}}, "list_of_orders": [{"order": "the ground state's order (spins opposed in none of the Pa–Pa pairs at 4.03 Å, all at 4.37 Å, all at 5.94 Å and none at 6.98 Å)", "energy_meV_per_magnetic_atom": -47}, {"order": "parallel spins", "energy_meV_per_magnetic_atom": 0}, {"order": "spins opposed in 2/3 of the Pa–Pa pairs at 4.03 Å, all at 4.37 Å, 1/3 at 5.94 Å and 2/3 at 6.98 Å", "energy_meV_per_magnetic_atom": 50}, {"order": "spins opposed in 2/3 of the Pa–Pa pairs at 4.03 Å, all at 4.37 Å, 1/3 at 5.94 Å and 1/3 at 6.98 Å", "energy_meV_per_magnetic_atom": 59}]}, "structure": {"cell": {"a": 4.021, "c": 4.421}, "sites": [["Pa", "1a", 0, 0, 0], ["H", "1c", "1/3", "2/3", 0], ["Te", "1f", "2/3", "1/3", 0.5]], "relaxed_in": "r²SCAN", "starting_structure": "a calculated one from the Alexandria database"}, "ground_state": {"method": "r²SCAN", "program": "dft", "energy_above_hull_meV_per_atom": 0}, "notes_on_the_results": {"notes": ["By their coarse meshes of k-points, the list's energies can be several meV off.", "The moments on protactinium are the spins alone, without the orbital moment, which opposes the spin and is usually as large or larger. The real moments on protactinium, and their order, may be quite different, and in many such metals they vanish.", "Spins are parallel out to 4.02 Å, and opposed in all of the Pa–Pa pairs at 4.42 Å and in all at 5.98 Å. The spins form alternating (001) layers, 4.4 Å apart.", "This is the lowest state found from seven collinear starts. The list's distances and energies, per Pa, are from rougher runs with fewer k-points, on the structure to which parallel spins first relaxed. With the two compared states relaxed and with the full k-points, this state lies 40 meV per Pa below parallel spins. The list leaves out further states, from +86 up."]}}